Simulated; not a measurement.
{"formula": "Zn2MnV3O8", "space_group": "C2/m", "property": "infrared spectrum", "method": {"name": "r²SCAN+U (U = 1.7 eV on Mn and 1 eV on V), from the harmonic vibrations at Γ and the Born charges, with those charges from Berry phases, and with the electronic permittivity in HSE06", "program": "dft", "known_error": "In our tests of r²SCAN on 200 measured infrared and Raman lines of 41 crystals, half of the frequencies were within 1.6% and nine in ten within 7%, soft ones worst, but no intensity was compared with a measurement; none of those tests was on a magnet."}, "notes": ["In our tests HSE06's electronic permittivity was 5% below the measured one in MnO, and 7 to 25% below PBEsol+U's in four oxides.", "By symmetry, the optical modes are 9Ag + 6Bg, seen in Raman spectra alone; and 10Au + 14Bu, seen in infrared spectra alone.", "Only a few kinds of bond are examined in naming a mode's motion, so it may also stretch others.", "The lines are at their harmonic, transverse frequencies, and a negative one is imaginary. Stability away from Γ wasn't calculated. Intensities are areas, averaged over directions and for a mole of the formula as it's written. A relative one has the largest as 100, and is null where symmetry forbids the line. Brackets give the direction of the field that is absorbed. Only the main shares of the kinetic energy are given.", "The remaining notes are on the crystal's structure and ground state.", "In our tests on oxides, the gap in r²SCAN with a U missed measured ones by 0.5 eV on average, and was about as often too wide as too narrow.", "r²SCAN+U can choose the wrong magnetic order, or give one to a crystal that really has none."], "caution": "Some of these results are doubtful; see the notes after them.", "values": {"infrared_active_lines": 24, "strongest_line_cm-1": null, "as_calculated_for_the_unstable_structure": {"strongest_line_cm-1": 450, "its_intensity_km_per_mol": 1782, "total_intensity_km_per_mol": 9835, "highest_polar_longitudinal_frequency_cm-1": 718, "lines": [{"frequency_cm-1": -451, "symmetry": "Bg", "relative_intensity": null, "raman_active": true, "kinetic_energy": "O 99%"}, {"frequency_cm-1": 159, "symmetry": "Bu (⊥ b)", "relative_intensity": 0, "raman_active": false, "kinetic_energy": "Mn 43%, V 28%, Zn 19%"}, {"frequency_cm-1": 170, "symmetry": "Au (∥ b)", "relative_intensity": 5, "raman_active": false, "kinetic_energy": "Zn 41%, V 39%, O 18%"}, {"frequency_cm-1": 173, "symmetry": "Bu (⊥ b)", "relative_intensity": 3, "raman_active": false, "kinetic_energy": "Zn 52%, Mn 24%"}, {"frequency_cm-1": 176, "symmetry": "Bg", "relative_intensity": null, "raman_active": true, "kinetic_energy": "Zn 96%"}, {"frequency_cm-1": 176, "symmetry": "Ag", "relative_intensity": null, "raman_active": true, "kinetic_energy": "Zn 94%"}, {"frequency_cm-1": 182, "symmetry": "Ag", "relative_intensity": null, "raman_active": true, "kinetic_energy": "Zn 94%"}, {"frequency_cm-1": 183, "symmetry": "Bu (⊥ b)", "relative_intensity": 2, "raman_active": false, "kinetic_energy": "V 42%, Zn 35%"}, {"frequency_cm-1": 184, "symmetry": "Au (∥ b)", "relative_intensity": 3, "raman_active": false, "kinetic_energy": "V 52%, Mn 18%, O 17%"}, {"frequency_cm-1": 189, "symmetry": "Au (∥ b)", "relative_intensity": 0, "raman_active": false, "kinetic_energy": "V 76%, O 16%"}, {"frequency_cm-1": 256, "symmetry": "Bu (⊥ b)", "relative_intensity": 8, "raman_active": false, "kinetic_energy": "V 64%, Mn 24%"}, {"frequency_cm-1": 272, "symmetry": "Au (∥ b)", "relative_intensity": 0, "raman_active": false, "kinetic_energy": "V 74%, Mn 22%"}, {"frequency_cm-1": 272, "symmetry": "Bg", "relative_intensity": null, "raman_active": true, "kinetic_energy": "O 100%"}, {"frequency_cm-1": 308, "symmetry": "Bu (⊥ b)", "relative_intensity": 26, "raman_active": false, "kinetic_energy": "O 49%, V 26%, Mn 17%"}, {"frequency_cm-1": 316, "symmetry": "Ag", "relative_intensity": null, "raman_active": true, "kinetic_energy": "O 97%", "motion": "stretches Mn–O"}, {"frequency_cm-1": 340, "symmetry": "Au (∥ b)", "relative_intensity": 2, "raman_active": false, "kinetic_energy": "V 49%, Mn 18%, Zn 16%"}, {"frequency_cm-1": 349, "symmetry": "Bu (⊥ b)", "relative_intensity": 1, "raman_active": false, "kinetic_energy": "V 53%, O 18%, Zn 16%"}, {"frequency_cm-1": 357, "symmetry": "Bu (⊥ b)", "relative_intensity": 25, "raman_active": false, "kinetic_energy": "V 52%, O 34%"}, {"frequency_cm-1": 389, "symmetry": "Ag", "relative_intensity": null, "raman_active": true, "kinetic_energy": "O 100%"}, {"frequency_cm-1": 403, "symmetry": "Bg", "relative_intensity": null, "raman_active": true, "kinetic_energy": "O 100%"}, {"frequency_cm-1": 407, "symmetry": "Au (∥ b)", "relative_intensity": 82, "raman_active": false, "kinetic_energy": "O 72%, V 27%"}, {"frequency_cm-1": 417, "symmetry": "Au (∥ b)", "relative_intensity": 1, "raman_active": false, "kinetic_energy": "O 83%, V 16%"}, {"frequency_cm-1": 426, "symmetry": "Bu (⊥ b)", "relative_intensity": 0, "raman_active": false, "kinetic_energy": "V 59%, O 20%, Mn 20%"}, {"frequency_cm-1": 450, "symmetry": "Bu (⊥ b)", "relative_intensity": 100, "raman_active": false, "kinetic_energy": "O 69%, V 30%"}, {"frequency_cm-1": 451, "symmetry": "Au (∥ b)", "relative_intensity": 69, "raman_active": false, "kinetic_energy": "O 74%, V 18%"}, {"frequency_cm-1": 452, "symmetry": "Bg", "relative_intensity": null, "raman_active": true, "kinetic_energy": "O 98%"}, {"frequency_cm-1": 457, "symmetry": "Ag", "relative_intensity": null, "raman_active": true, "kinetic_energy": "O 97%"}, {"frequency_cm-1": 464, "symmetry": "Bu (⊥ b)", "relative_intensity": 34, "raman_active": false, "kinetic_energy": "O 82%, V 16%"}, {"frequency_cm-1": 483, "symmetry": "Ag", "relative_intensity": null, "raman_active": true, "kinetic_energy": "O 97%"}, {"frequency_cm-1": 488, "symmetry": "Au (∥ b)", "relative_intensity": 1, "raman_active": false, "kinetic_energy": "O 95%"}, {"frequency_cm-1": 493, "symmetry": "Bu (⊥ b)", "relative_intensity": 87, "raman_active": false, "kinetic_energy": "O 78%", "motion": "stretches Mn–O"}, {"frequency_cm-1": 557, "symmetry": "Ag", "relative_intensity": null, "raman_active": true, "kinetic_energy": "O 99%", "motion": "stretches Zn–O and Mn–O"}, {"frequency_cm-1": 557, "symmetry": "Bg", "relative_intensity": null, "raman_active": true, "kinetic_energy": "O 99%"}, {"frequency_cm-1": 587, "symmetry": "Au (∥ b)", "relative_intensity": 41, "raman_active": false, "kinetic_energy": "O 76%", "motion": "stretches Zn–O and Mn–O"}, {"frequency_cm-1": 588, "symmetry": "Bu (⊥ b)", "relative_intensity": 35, "raman_active": false, "kinetic_energy": "O 78%, V 18%", "motion": "stretches Zn–O"}, {"frequency_cm-1": 591, "symmetry": "Bu (⊥ b)", "relative_intensity": 22, "raman_active": false, "kinetic_energy": "O 78%, V 19%", "motion": "stretches Zn–O"}, {"frequency_cm-1": 599, "symmetry": "Ag", "relative_intensity": null, "raman_active": true, "kinetic_energy": "O 99%"}, {"frequency_cm-1": 647, "symmetry": "Bu (⊥ b)", "relative_intensity": 3, "raman_active": false, "kinetic_energy": "O 91%", "motion": "stretches Zn–O"}, {"frequency_cm-1": 673, "symmetry": "Ag", "relative_intensity": null, "raman_active": true, "kinetic_energy": "O 100%", "motion": "stretches Zn–O"}]}}, "structure": {"cell": {"a": 10.347, "b": 5.896, "c": 5.89, "beta": 123.73}, "sites": [["Zn", "4i", 0.3786, 0, 0.123], ["Mn", "2a", 0, 0, 0], ["V", "2c", 0, 0, 0.5], ["V", "4f", 0.25, 0.25, 0.5], ["O", "4i", 0.2329, 0, 0.7216], ["O", "4i", 0.2565, 0, 0.284], ["O", "8j", 0.013, 0.2276, 0.253]], "relaxed_in": "r²SCAN+U (U = 1.7 eV on Mn and 1 eV on V)", "starting_structure": "a guess, made by putting other elements into another crystal's structure, and relaxing or resizing it with learned potentials"}, "ground_state": {"method": "r²SCAN+U", "program": "dft", "energy_above_hull_meV_per_atom": 11, "magnetic_order": "ferrimagnetic"}, "notes_on_the_results": {"notes": ["The second strongest line, at 493 cm⁻¹, is 87% as strong as the strongest, so a small error could make them change places. No line or strength counts as a value, since the structure is unstable.", "The Born charges, as means over directions and each element's atoms, are 2.32 for Zn, 3.06 for Mn, 3.18 for V and −2.15 for O. A line's dipole needn't follow from the mean Born charges, since their principal values run from 1.96 to 4.47 for Mn, from 2.39 to 4.69 for V and from −2.62 to −1.62 for O.", "An imaginary frequency means that in r²SCAN+U the crystal would distort along that vibration. Moving the atoms along the vibration at 451i cm⁻¹ would lower the space group to P-1."]}, "run_times": {"this_property": ["r²SCAN+U finite-difference Γ-point phonons with their ground state (14 atoms, 245 k-points, spin-polarised): 17 min on 16 vCPUs (Intel Xeon).", "r²SCAN+U single point with Berry-phase polarisation, 26 runs (14 atoms, 7×7×7 k-mesh, spin-polarised): 20 s to 2.6 min each on 16 vCPUs, summing to 30 min.", "HSE06 single point (14 atoms, 48 k-points, spin-polarised): 3.4 min on 16 vCPUs (Intel Xeon).", "HSE06 DFPT permittivity and Born charges with their ground state (14 atoms, 48 k-points, further k-points of its own for the field's response, spin-polarised): 6.0 min on 32 vCPUs (Intel Xeon).", "Together these used 17 vCPU-hours."]}}